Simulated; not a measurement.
{"material": "amorphous Ti₀.₇Si₀.₃O₁.₂₂N₀.₅₂ on GaN", "family": "amorphous insulators on GaN and silicon carbide", "design": {"channel": "GaN", "host": "Ti", "guest": "Si", "share": 0.3, "nitrogen": 0.3}, "what": "one cell of amorphous Ti₀.₇Si₀.₃O₁.₂₂N₀.₅₂", "formula": "Ti28N20O50Si12", "method": "Quenched from the melt with the learned potential PET-MAD, which also gave the vibrations, and relaxed with its cell in r²SCAN (our DFT code). The gap with vibrations is from one snapshot, so its difference from the gap at rest is noisy. A gap is at Γ. It passes over one filled level for every 20 anions, and up to as many empty ones that are spread over fewer than ten atoms. The number of empty levels that are passed over is 0 in r²SCAN, 0 in HSE06, and in dielectric-dependent PBE0 0 at rest and 3 in the snapshot. So those four gaps may not all end on the same level. With no empty level passed over in each, and the same filled ones, the gaps would be 2.43, 3.39, 3.82 and 3.77 eV. Our DFT code is version 0.2.0, and VASP is version 6.6.1, in our patched build r10. PET-MAD gives forces in two ways, as the gradient of its energy and by a quicker direct prediction, which needn't agree with it. This cell was quenched with the gradient, and the glasses in the method's own check against measurements with the direct forces. The optical permittivity is from r²SCAN in VASP.", "check_against_measurements": {"summary": "Barriers for holes were compared with 18 photoemission values from three groups, mostly of simple oxides on GaN. A change of insulator within one group's values was 0.63 eV off, against 1.03 eV for predicting no change, but among the metal oxides alone it was hardly better than predicting no change. Barriers for electrons failed the same check (1.6 eV off, no better than no change), and oxynitrides, the interface's own dipole and the other properties are unchecked.", "properties": {"barrier for holes": {"bar": "missed, with an error in a change of 0.63 eV, where 0.5 was allowed and predicting no change gives 1.03", "least_change_taken_as_resolved": "0.65 eV"}}, "failed": {"barrier for electrons": "an error in a change of 1.63 eV, against a bar of 0.50 and 1.60 for predicting no change"}}, "known_limit": "Against 12 measured cases on GaN and SiC, ten of this method's conduction edges were within about 0.8 eV, as often high as low. MgO's was about 3 eV too low, and that of an oxide of Al and Ti 1.5 eV too high. So a change in the barrier for electrons between insulators was no better than predicting none.", "caveats": ["By our own rule, a cell is partly crystallised if its cations' strongest Bragg peak is over half a perfect crystal's. Glassy ones have 0.15 to 0.4 of it, and some lie between.", "The hybrid's gaps of these glasses can miss those of real films by about 2 eV either way. Silica's is 9.9 eV against a measured 8.9 (Afanas'ev and Stesmans, 2000), and MgO's barriers on GaN are 2.3 eV for holes and 0.1 for electrons, against a measured 1.2 and 2.8 (Supardan and colleagues, 2019)."], "quench_ps": 14.7, "partly_crystallised": false, "density_g_cm3": 3.227, "optical_permittivity_zz": 4.725, "gap_ev": {"r2scan": 2.427, "hse06": 3.388, "dielectric_dependent_pbe0": 3.817, "dielectric_dependent_pbe0_with_vibrations": 4.043}, "cations": {"Si": {"anions_around": 4.083, "median_bond_angstrom": 1.681}, "Ti": {"anions_around": 5.214, "median_bond_angstrom": 1.953}}, "largest_force_left_ev_angstrom": 0.045, "structure_from_learned_potential": {"lattice_angstrom": [[11.226, 0.0, 0.0], [0.0, 11.226, 0.0], [0.0, 0.0, 11.226]], "sites_fractional": [["Si", 0.5282, 0.2581, 0.5267], ["O", 0.247, 0.7212, 0.3972], ["O", 0.4444, 0.3404, 0.614], ["Ti", 0.9204, 0.0426, 0.4801], ["N", 0.8783, 0.4925, 0.1768], ["Ti", 0.0851, 0.7845, 0.358], ["O", 0.843, 0.99, 0.7449], ["O", 0.2623, 0.8193, 0.6202], ["Ti", 0.1839, 0.68, 0.5724], ["O", 0.0901, 0.7094, 0.2207], ["O", 0.246, 0.5896, 0.1012], ["O", 0.7124, 0.8384, 0.9443], ["O", 0.4094, 0.2192, 0.9424], ["Ti", 0.1096, 0.3462, 0.9041], ["N", 0.0175, 0.6618, 0.9809], ["Ti", 0.4065, 0.2914, 0.7813], ["O", 0.3218, 0.7877, 0.1692], ["Ti", 0.7197, 0.8937, 0.7896], ["O", 0.5568, 0.5435, 0.5328], ["O", 0.257, 0.378, 0.0088], ["Ti", 0.2056, 0.844, 0.7899], ["O", 0.524, 0.2061, 0.1905], ["O", 0.3009, 0.246, 0.2332], ["Ti", 0.5605, 0.6454, 0.4058], ["O", 0.7782, 0.2336, 0.784], ["Ti", 0.0215, 0.2899, 0.4524], ["N", 0.0725, 0.9418, 0.8255], ["Si", 0.0556, 0.6155, 0.8358], ["O", 0.6698, 0.582, 0.1306], ["Ti", 0.4248, 0.7813, 0.8949], ["N", 0.4568, 0.7156, 0.7358], ["N", 0.9987, 0.3797, 0.0277], ["Ti", 0.2909, 0.2242, 0.0499], ["Ti", 0.294, 0.9409, 0.1774], ["Ti", 0.4365, 0.8445, 0.6101], ["N", 0.16, 0.5067, 0.8545], ["Si", 0.7399, 0.508, 0.2308], ["Si", 0.9613, 0.3625, 0.1774], ["O", 0.4322, 0.9998, 0.584], ["O", 0.6767, 0.3686, 0.2283], ["N", 0.6995, 0.2267, 0.0187], ["O", 0.4163, 0.4819, 0.8337], ["Si", 0.5512, 0.6645, 0.1375], ["N", 0.8627, 0.3559, 0.4261], ["N", 0.0273, 0.1247, 0.3842], ["Ti", 0.5873, 0.4825, 0.912], ["Si", 0.5328, 0.0558, 0.6846], ["O", 0.3242, 0.058, 0.0605], ["O", 0.6174, 0.5554, 0.7617], ["O", 0.5802, 0.3258, 0.8313], ["Si", 0.6634, 0.2083, 0.871], ["Si", 0.6388, 0.8927, 0.0572], ["O", 0.5975, 0.156, 0.6002], ["Ti", 0.4574, 0.5657, 0.6791], ["O", 0.3966, 0.0268, 0.2782], ["N", 0.5004, 0.9107, 0.9976], ["Ti", 0.15, 0.7307, 0.0608], ["N", 0.9887, 0.0492, 0.1375], ["N", 0.0705, 0.347, 0.2816], ["N", 0.8131, 0.7583, 0.741], ["N", 0.2634, 0.7215, 0.9118], ["Ti", 0.8356, 0.1123, 0.0801], ["Ti", 0.9077, 0.5252, 0.0075], ["O", 0.6108, 0.7952, 0.1619], ["O", 0.1662, 0.9482, 0.2863], ["O", 0.9336, 0.5345, 0.8159], ["O", 0.7785, 0.1022, 0.4057], ["O", 0.0451, 0.6883, 0.479], ["Ti", 0.7669, 0.2506, 0.3495], ["Si", 0.0354, 0.0174, 0.2757], ["N", 0.7161, 0.575, 0.365], ["O", 0.1543, 0.9008, 0.0541], ["O", 0.9598, 0.9095, 0.3439], ["O", 0.1512, 0.1794, 0.974], ["O", 0.9851, 0.9161, 0.572], ["Ti", 0.784, 0.5958, 0.7613], ["O", 0.9103, 0.0959, 0.9348], ["Si", 0.6077, 0.299, 0.1135], ["Si", 0.4219, 0.1658, 0.2848], ["O", 0.506, 0.7778, 0.4794], ["Ti", 0.9118, 0.156, 0.7573], ["N", 0.3557, 0.9222, 0.8217], ["Ti", 0.3014, 0.6348, 0.2619], ["O", 0.0696, 0.3954, 0.5783], ["O", 0.2496, 0.3166, 0.7465], ["N", 0.6017, 0.0726, 0.8334], ["O", 0.7495, 0.5158, 0.9297], ["Ti", 0.7346, 0.4663, 0.4911], ["O", 0.4945, 0.6437, 0.0016], ["O", 0.8049, 0.527, 0.6167], ["Ti", 0.227, 0.3917, 0.598], ["O", 0.4484, 0.211, 0.4166], ["O", 0.022, 0.2639, 0.7968], ["O", 0.867, 0.2453, 0.201], ["N", 0.2866, 0.5494, 0.6047], ["Ti", 0.4341, 0.0372, 0.9153], ["O", 0.9413, 0.1662, 0.5915], ["N", 0.4716, 0.6252, 0.2618], ["Si", 0.2171, 0.3493, 0.3111], ["O", 0.4159, 0.1381, 0.7417], ["O", 0.723, 0.998, 0.1113], ["Ti", 0.0666, 0.0297, 0.9821], ["O", 0.2193, 0.3008, 0.4489], ["O", 0.5953, 0.9137, 0.6792], ["N", 0.0847, 0.7161, 0.7258], ["Ti", 0.961, 0.8558, 0.7153], ["O", 0.6391, 0.3251, 0.4597], ["O", 0.5317, 0.4029, 0.0496], ["Ti", 0.2917, 0.541, 0.945], ["O", 0.2794, 0.477, 0.3064]]}, "structure_after_r2scan": {"lattice_angstrom": [[11.302, -0.044, -0.148], [-0.044, 11.08, -0.185], [-0.148, -0.185, 11.335]], "sites_fractional": [["Si", 0.5404, 0.2622, 0.5266], ["O", 0.2706, 0.7422, 0.3794], ["O", 0.4584, 0.3383, 0.6199], ["Ti", 0.9105, 0.0326, 0.4813], ["N", 0.8797, 0.4956, 0.1804], ["Ti", 0.1107, 0.7842, 0.3547], ["O", 0.8281, 0.9856, 0.7634], ["O", 0.2474, 0.8128, 0.6292], ["Ti", 0.1635, 0.6715, 0.5966], ["O", 0.1092, 0.7098, 0.2153], ["O", 0.2509, 0.5903, 0.0911], ["O", 0.7602, 0.8795, 0.9749], ["O", 0.4098, 0.2184, 0.9356], ["Ti", 0.1038, 0.3373, 0.9127], ["N", 0.0159, 0.659, 0.9835], ["Ti", 0.4103, 0.2877, 0.7776], ["O", 0.3366, 0.7959, 0.1516], ["Ti", 0.6991, 0.9049, 0.8212], ["O", 0.5167, 0.5474, 0.5226], ["O", 0.2557, 0.372, 0.0042], ["Ti", 0.1925, 0.8441, 0.7952], ["O", 0.524, 0.2126, 0.1854], ["O", 0.3063, 0.2513, 0.2288], ["Ti", 0.5596, 0.6417, 0.4063], ["O", 0.7867, 0.2466, 0.793], ["Ti", 0.0352, 0.291, 0.4301], ["N", 0.057, 0.9385, 0.8294], ["Si", 0.0429, 0.6047, 0.8396], ["O", 0.6777, 0.5945, 0.1395], ["Ti", 0.4215, 0.7792, 0.8853], ["N", 0.4458, 0.715, 0.729], ["N", 0.9894, 0.3817, 0.0249], ["Ti", 0.298, 0.2195, 0.0468], ["Ti", 0.2981, 0.9467, 0.1734], ["Ti", 0.4336, 0.8383, 0.5974], ["N", 0.1471, 0.4942, 0.8511], ["Si", 0.7434, 0.5136, 0.2358], ["Si", 0.9616, 0.3657, 0.1733], ["O", 0.4282, 0.9935, 0.5742], ["O", 0.6809, 0.3716, 0.2299], ["N", 0.7015, 0.2315, 0.0196], ["O", 0.41, 0.4768, 0.8348], ["Si", 0.5562, 0.6717, 0.135], ["N", 0.8747, 0.3562, 0.4164], ["N", 0.0235, 0.1236, 0.3911], ["Ti", 0.5778, 0.4878, 0.9135], ["Si", 0.5339, 0.0528, 0.677], ["O", 0.3513, 0.0537, 0.0572], ["O", 0.6071, 0.5485, 0.7581], ["O", 0.5809, 0.3276, 0.8342], ["Si", 0.671, 0.2167, 0.8717], ["Si", 0.6507, 0.9058, 0.063], ["O", 0.5977, 0.1483, 0.591], ["Ti", 0.4485, 0.5592, 0.6734], ["O", 0.4006, 0.034, 0.279], ["N", 0.5385, 0.9032, 0.9553], ["Ti", 0.1545, 0.7306, 0.0533], ["N", 0.9799, 0.0371, 0.143], ["N", 0.078, 0.3472, 0.2697], ["N", 0.7876, 0.7578, 0.7649], ["N", 0.2566, 0.7149, 0.9052], ["Ti", 0.832, 0.1101, 0.0859], ["Ti", 0.8978, 0.5294, 0.0115], ["O", 0.6066, 0.8088, 0.1558], ["O", 0.1718, 0.9573, 0.2813], ["O", 0.9189, 0.527, 0.8244], ["O", 0.7778, 0.0978, 0.3979], ["O", 0.0652, 0.6823, 0.4677], ["Ti", 0.7722, 0.2472, 0.345], ["Si", 0.0367, 0.0139, 0.2797], ["N", 0.717, 0.5724, 0.3735], ["O", 0.1599, 0.9051, 0.0514], ["O", 0.9759, 0.9024, 0.3518], ["O", 0.1524, 0.1679, 0.9891], ["O", 0.9374, 0.8958, 0.5774], ["Ti", 0.7695, 0.5933, 0.7683], ["O", 0.908, 0.1024, 0.9441], ["Si", 0.6098, 0.3031, 0.1125], ["Si", 0.4282, 0.1746, 0.2816], ["O", 0.5209, 0.7848, 0.4741], ["Ti", 0.9066, 0.1475, 0.767], ["N", 0.3422, 0.9226, 0.8352], ["Ti", 0.3099, 0.644, 0.2502], ["O", 0.067, 0.3752, 0.5769], ["O", 0.2572, 0.3054, 0.7379], ["N", 0.6115, 0.0804, 0.8238], ["O", 0.7383, 0.5267, 0.9346], ["Ti", 0.7628, 0.4629, 0.4891], ["O", 0.5021, 0.6459, 0.9975], ["O", 0.8068, 0.5395, 0.6191], ["Ti", 0.2225, 0.3823, 0.5976], ["O", 0.4585, 0.2284, 0.4109], ["O", 0.034, 0.2435, 0.7989], ["O", 0.8704, 0.2459, 0.1988], ["N", 0.2743, 0.5424, 0.6127], ["Ti", 0.4442, 0.0387, 0.9057], ["O", 0.9184, 0.1384, 0.6038], ["N", 0.4779, 0.6319, 0.2549], ["Si", 0.224, 0.3583, 0.3028], ["O", 0.4192, 0.1252, 0.7417], ["O", 0.7038, 0.0224, 0.1389], ["Ti", 0.0564, 0.0242, 0.9874], ["O", 0.2233, 0.3096, 0.438], ["O", 0.5786, 0.9081, 0.688], ["N", 0.0644, 0.7073, 0.732], ["Ti", 0.9316, 0.8495, 0.7245], ["O", 0.6559, 0.3278, 0.4701], ["O", 0.5352, 0.4085, 0.0509], ["Ti", 0.2839, 0.5361, 0.9356], ["O", 0.2839, 0.4877, 0.3007]]}, "run_times": ["r²SCAN and HSE06 on the channel's crystal in our DFT code (4 atoms): 11 s on 16 vCPUs (Intel Xeon).", "melt and quench of the insulator on the channel with PET-MAD, 10 runs (294 atoms): 707 to 3,909 s each on 16 vCPUs (AMD EPYC, Intel Xeon).", "r²SCAN relaxation of the stack in our DFT code, 10 runs (384 atoms): 303 to 1,377 s each on 16 vCPUs (AMD EPYC, Intel Xeon).", "melt, quench and vibrations of the glass with PET-MAD, on its energy's gradient, 6 runs (110 atoms): 3,798 to 5,255 s each on 4 vCPUs (AMD EPYC, Intel Xeon).", "r²SCAN relaxation of the glass in our DFT code, 6 runs (110 atoms): 140 to 404 s each on 16 vCPUs (AMD EPYC, Intel Xeon).", "levels of the glass in our DFT code, once with HSE06 and twice with dielectric-dependent PBE0, 6 runs (110 atoms): 355 to 1,153 s each on 16 vCPUs (AMD EPYC, Intel Xeon)."]}